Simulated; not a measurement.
{"fragment": "CHCHCHCHCH", "formula": "C5H5", "face": "Pt(111)", "about": "Part of a network of reactions for the thermal atomic layer deposition of Pt on itself. The slab was cut from the crystal at rev-vdW-DF2's lattice (a = 3.954 Å), and is 6.8 Å thick, with its lowest 50% of atoms held. In rev-vdW-DF2's tests of this slab with Cl, CO and an adatom, a finer k-mesh than the energies' moved an energy of adsorption by up to 0.02 eV (1.5%), a wider cell (where the site was the same) by 0.03 eV (1.7%), and more held layers by 0.04 eV (2.7%), where the percentages are of those energies' mean size.", "method": "Plane-wave PAW DFT. rev-vdW-DF2 made the structures and vibrations, from starts that learned potentials proposed, and r²SCAN+rVV10, optB88-vdW and RPBE are single points on those structures. optB88-vdW is close kin to rev-vdW-DF2, so their agreement shows little, and RPBE has no dispersion, so it binds large fragments too weakly. A star marks what is adsorbed. Each fragment is alone in its cell on a clean face, where a film that grows is crowded and rough. Energies are electronic, with no zero-point energy unless they say so. The slab is Pt76, with its lowest 38 atoms held, in a cell of 1.29 nm² by 22.5 Å, with a dipole correction. Its k-mesh is 2×2 shifted for structures and 3×3 shifted for energies, which are extrapolated from a Gaussian smearing of 0.2 eV. Each energy had a search for lower electronic states. rev-vdW-DF2's also tested for a magnet, and the other methods have spin only where it found one. Free molecules and solids were relaxed in rev-vdW-DF2 too, in cells and meshes of their own, and each method has one cutoff for them and the slab. Atoms count as bonded within 1.22 times the sum of their covalent radii plus 0.1 Å, and hollows of different stacking aren't told apart. Wavenumbers are with the slab held still, so by the reduced mass the stretch of a bond to one of its atoms is too low, by up to about half where that atom is much the lighter.", "search": "The learned potential PET-MAD relaxed 112 starts, which were made by docking it at random sites. It then tried 96 changes to the lowest. Another learned potential relaxed 144 more starts. DFT relaxed 5 of the proposed structures.", "known_errors": ["Against 9 binding energies of H, O and small molecules on Ru, Rh and Ir, derived from measurements, the mean absolute error was 0.33 eV (29% of the mean size) in rev-vdW-DF2, 0.49 (43%) in r²SCAN+rVV10, 0.33 (29%) in optB88-vdW and 0.29 (25%) in RPBE. In rev-vdW-DF2, all of them were too strong. RPBE's error is mostly that of NH₃ and two alkanes, which it binds too weakly or not at all. In rev-vdW-DF2, 7 differences between them of over 0.2 eV (0.61 on average) were 25% off, and 100% had the right sign. So rev-vdW-DF2 missed our pass mark (0.2 eV and 25%, with differences under 50% off and 85% right in sign). Trends between faces are barely tested. No measured case had a halogen, a precursor or a large ligand, or was on Mo or a compound.", "A random 75 early fragments were searched again, about three times as hard and from another seed. In rev-vdW-DF2 that found a state over 0.1 eV lower (3% of a mean formation energy) in 6 of them, by at most 0.8 eV. The larger ones among them had had about 50 to 65 starts on PET-MAD, where later ones have 112."], "first_starts_that_became_something_else_on_PET-MAD": {"(Cp)*": 5, "CHCHCHCCH* + H*": 4, "cyclo[CH(CHCH)CHCH]*": 1}, "formation_energy_eV": {"reaction": "5 CH4(g) → CHCHCHCHCH* + 7.5 H2(g)", "rev-vdW-DF2": 4.28, "r²SCAN+rVV10": 4.52, "optB88-vdW": 4.47, "RPBE": 6.38, "range": "2.10 eV, 43% of their mean size (0.24 eV without RPBE)", "signs": "agree"}, "in_rev-vdW-DF2": {"bonded": "C to 2 Pt (×2); C to 1 Pt (×3)", "bonds_to_the_slab_Å": {"C1–Pt(s)": [2.04, 2.07], "C3–Pt(s)": [2.18], "C5–Pt(s)": [2.3], "C7–Pt(s)": [2.1], "C9–Pt(s)": [2.06, 2.06]}, "own_bonds_Å": {"C1–C3": 1.47, "C3–C5": 1.43, "C5–C7": 1.48, "C7–C9": 1.48}, "bader_charge_e": -0.04, "bader_charges_e": {"C1": -0.13, "C3": -0.04, "C5": -0.04, "C7": -0.04, "C9": -0.14}, "work_function_eV": {"clean": 5.95, "with_it": 4.98}, "d_band_centre_of_the_bonded_atoms_when_clean_eV": -2.18, "largest_move_of_a_slab_atom_Å": 0.31, "wavenumbers_cm-1": "168 222 313 328 420 456 505 537 564 586 733 761 787 827 858 876 941 967 1051 1091 1124 1164 1282 1336 1372 2951 2976 2978 3021 3068", "poses_and_their_eV_above_it_on_the_structures_mesh": [["C to 2 Pt (×2); C to 1 Pt (×3)", 0.0], ["C to 2 Pt (×2); C to 1 Pt (×3)", 0.02], ["C to 2 Pt (×2); C to 1 Pt (×3)", 0.36], ["C to 1 Pt (×3); C to 2 Pt", 0.62]], "structure_Å": "C1 0.00 0.00 1.64; H2 0.34 -0.71 2.40; C3 -0.80 1.15 2.08; H4 -1.70 0.93 2.66; C5 -0.30 2.48 2.15; H6 -0.93 3.22 2.66; C7 1.10 2.89 1.94; H8 1.41 3.70 2.62; C9 2.15 1.89 1.62; H10 2.72 1.46 2.45; Pt(s) -0.95 -0.94 0.10; Pt(s) 1.38 0.59 0.21; Pt(s) -1.32 2.00 0.15; Pt(s) 0.96 3.70 0.00; Pt(s) 3.49 2.46 0.15"}, "run_times": ["a search for a fragment's poses with the learned potential PET-MAD (86 atoms): 477 s on 16 vCPUs (Intel Xeon).", "relaxations with a learned potential, and not DFT (86 atoms): 25 s on one shared H100.", "rev-vdW-DF2 relaxation of a slab, 6 runs (76 to 86 atoms): 85 to 691 s each on 16 vCPUs (AMD EPYC, Intel Xeon).", "rev-vdW-DF2 single point on a slab, with a search for lower electronic states, 3 runs (76 to 86 atoms): 46 to 482 s each on 16 vCPUs (AMD EPYC, Intel Xeon).", "r²SCAN+rVV10 single point on a slab, with a search for lower electronic states, 2 runs (76 to 86 atoms): 208 to 245 s each on 16 vCPUs (AMD EPYC).", "optB88-vdW single point on a slab, with a search for lower electronic states, 2 runs (76 to 86 atoms): 71 to 147 s each on 16 vCPUs (AMD EPYC, Intel Xeon).", "RPBE single point on a slab, with a search for lower electronic states, 2 runs (76 to 86 atoms): 68 to 78 s each on 16 vCPUs (AMD EPYC).", "rev-vdW-DF2 force constants of an adsorbate by finite differences in the DFT code, 2 runs (86 atoms): 572 to 671 s each on 16 vCPUs (AMD EPYC)."]}